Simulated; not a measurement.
{"series": "Adsorption of AlEt3 on rutile TiO₂(110)", "what_changes": "how the surface is ended", "about": "These values are gathered from the members' own records, and the series may have further members that aren't given here. A pair of members is compared in the methods that have both. The methods disagree on it if two put it in opposite orders, each by more than any stated margin, and it's otherwise too close to tell if one is within that margin. Signs are counted likewise. A percentage is null where the mean size is within the margin. Agreement between methods doesn't show that they're right.", "quantities": [{"quantity": "adsorption energy, in eV", "methods_and_checks": ["Plane-wave PAW DFT, with one adsorbate in a periodic slab's cell. A learned potential proposed the poses, r²SCAN+rVV10 relaxed the best, and the other functionals took its lowest structure, which they relaxed again on metals and left as it was elsewhere, so another form may be lower in them. Each value is for the lowest structure found in which the adsorbate stays whole, counted from the clean slab and the free adsorbate, and is negative for binding. A member that reacted in every start, or in effect in its lowest structure, is missing. Reactions weren't searched for and no barrier was calculated, so a member with no remark on a lower product may be only metastable too. Members can also differ in their cell, as each one's coverage shows, and unlike surfaces in their slab's thickness and in how fully they're ended."], "members": [{"member": "bare rutile TiO₂(110)", "note": "0.9 per nm²; Al bonded to the surface's O at 1.85 Å; counted from the monomer, though its vapour can be largely dimers; the search also met a lower product of a reaction, at -2.93 eV in r²SCAN+rVV10; that product may have a partly filled band, so its energy may depend more than usual on the coverage; its class is unchecked against measurements; its own record has a doubt", "r²SCAN+rVV10": -1.98, "rev-vdW-DF2": -1.57, "RPBE-D3": -1.63, "HSE06-D3": -2.14, "ωB97M-V": -2.0}, {"member": "chlorinated rutile TiO₂(110), with 2.6 terminal Cl and 2.6 bridging Cl per nm²", "note": "0.9 per nm²; C bonded to the surface's Ti at 2.15 Å, with 1 Al–C bond much stretched; counted from the monomer, though its vapour can be largely dimers; the search also met a lower product of a reaction, at -4.39 eV in r²SCAN+rVV10; that product may have a partly filled band, so its energy may depend more than usual on the coverage; its class is unchecked against measurements; its own record has a doubt", "r²SCAN+rVV10": -1.61, "rev-vdW-DF2": -1.34, "RPBE-D3": -1.44, "HSE06-D3": -1.84, "ωB97M-V": -1.78}, {"member": "fluorinated rutile TiO₂(110), with 5.2 terminal F and 5.2 bridging F per nm²", "note": "0.9 per nm²; no bond to the surface; counted from a metastable form of the clean slab; counted from the monomer, though its vapour can be largely dimers; the search also met a lower product of a reaction, at -5.22 eV in r²SCAN+rVV10; its class is unchecked against measurements; its own record has a doubt", "r²SCAN+rVV10": -0.76, "rev-vdW-DF2": -0.72, "RPBE-D3": -0.78, "HSE06-D3": -0.6}], "agreement": {"margin": 0.05, "all methods": {"on_each_member's_sign": {"agree": 3, "disagree": 0}, "on_each_pair's_order": {"agree": 3, "disagree": 0}}, "rev-vdW-DF2 against r²SCAN+rVV10": {"on_each_member's_sign": {"agree": 3, "disagree": 0}, "on_each_pair's_order": {"agree": 3, "disagree": 0}, "mean_difference": 0.24, "mean_absolute_difference_as_percent_of_the_mean_size": 16.6, "mean_absolute_difference_in_changes_between_members_as_percent_of_their_mean_size": 30.3}, "RPBE-D3 against r²SCAN+rVV10": {"on_each_member's_sign": {"agree": 3, "disagree": 0}, "on_each_pair's_order": {"agree": 3, "disagree": 0}, "mean_difference": 0.167, "mean_absolute_difference_as_percent_of_the_mean_size": 12.4, "mean_absolute_difference_in_changes_between_members_as_percent_of_their_mean_size": 30.3}, "HSE06-D3 against r²SCAN+rVV10": {"on_each_member's_sign": {"agree": 3, "disagree": 0}, "on_each_pair's_order": {"agree": 3, "disagree": 0}, "mean_difference": -0.0767, "mean_absolute_difference_as_percent_of_the_mean_size": 12.6, "mean_absolute_difference_in_changes_between_members_as_percent_of_their_mean_size": 32.0}, "ωB97M-V against r²SCAN+rVV10": {"on_each_member's_sign": {"agree": 2, "disagree": 0}, "on_each_pair's_order": {"agree": 1, "disagree": 0}, "mean_difference": -0.095, "mean_absolute_difference_as_percent_of_the_mean_size": 5.3, "mean_absolute_difference_in_changes_between_members_as_percent_of_their_mean_size": 40.5}}}]}